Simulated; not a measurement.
{"formula": "Ni5In3", "space_group": "Cmmm", "property": "electric field gradients and quadrupole couplings", "method": {"name": "r²SCAN", "program": "our DFT code", "known_error": "In our tests on 74 crystals, none a known magnet or with a U, 83 quadrupole couplings lay typically 10% from the measured ones, but small ones can be far off, and in four salts with nearly degenerate d orbitals Fe's Mössbauer splittings were mostly 1.6 to 3 times too large."}, "notes": ["The gradients are for atoms at rest. Vzz is the tensor's principal value of largest size. A coupling is the size of eQVzz/h, for the isotope's tabulated quadrupole moment Q (Stone, IAEA, INDC(NDS)-0833, 2021). A site's number counts its element's sites in the structure's order.", "Spin–orbit coupling is left out, which can move the gradients at and beside In. In our tests it moved some heavy elements' by next to nothing, and Bi's in Bi₂Se₃ by over half.", "The gradients are those of the magnetic state, whose order, uneven filling of the orbitals or slight distortion can give a site a gradient or an asymmetry that the structure's symmetry forbids. Where it makes a site's atoms differ, the largest is given. An NQR line leaves out the hyperfine field of that order, which would split it."], "caution": "Some of these results are doubtful; see the notes after them.", "structure": {"cell": {"a": 6.963, "b": 8.003, "c": 3.993}, "sites": [["Ni", "2a", 0, 0, 0], ["Ni", "4e", 0.25, 0.25, 0], ["Ni", "4h", 0.2678, 0, 0.5], ["In", "2b", 0.5, 0, 0], ["In", "4j", 0, 0.2196, 0.5]], "relaxed_in": "r²SCAN", "starting_structure": "a calculated one from the Alexandria database"}, "values": {"sites": {"Ni1": {"Vzz_1e21_V_per_m2": 1.79, "asymmetry": 0.68, "isotope": "61Ni", "quadrupole_coupling_size_MHz": 7.02, "highest_NQR_line_MHz": 3.77}, "Ni2": {"Vzz_1e21_V_per_m2": -2.58, "asymmetry": 0.25, "isotope": "61Ni", "quadrupole_coupling_size_MHz": 10.1, "highest_NQR_line_MHz": 5.1}, "Ni3": {"Vzz_1e21_V_per_m2": -1.75, "asymmetry": 0.1, "isotope": "61Ni", "quadrupole_coupling_size_MHz": 6.87, "highest_NQR_line_MHz": 3.44}, "In1": {"Vzz_1e21_V_per_m2": 8.12, "asymmetry": 0.49, "Vzz_axis": "along b", "isotope": "115In", "quadrupole_coupling_size_MHz": 152, "highest_NQR_line_MHz": 24.8}, "In2": {"Vzz_1e21_V_per_m2": 2.38, "asymmetry": 0.41, "Vzz_axis": "along b", "isotope": "115In", "quadrupole_coupling_size_MHz": 44.5, "highest_NQR_line_MHz": 7.31}}}, "ground_state": {"method": "r²SCAN", "program": "our DFT code", "energy_above_hull_meV_per_atom": 105, "magnetic_order": "ferromagnetic", "kind_of_order_is_decided_in_this_method": false}, "notes_on_the_results": {"notes": ["By Löwdin's projections, In1's p orbital along the axis of Vzz holds 0.75 electrons, and the two across it 0.90 each on average; In2's p orbital along the axis of Vzz holds 0.80 electrons, and the two across it 0.84 each on average. These counts move charge from anions to cations, so they compare only between sites with like neighbours, and to about 0.03 electron. In our tests an imbalance of under 0.2 electron followed the gradient poorly.", "The gradient at Ni1, Ni2 and Ni3 is less sure than the known error says. In our repeats of gradients over 0.3 × 10²¹ V/m² that passed our other checks, our DFT code's and VASP's sizes differed by over a quarter at 17 of 48 sites of Ni and 12 of 44 of Ir, against 4% of all others.", "At Ni1, Ni2 and Ni3, a coarser mesh of k-points may change the gradient by up to a quarter, or by 0.04 × 10²¹ V/m² where it is small.", "The remaining notes are on the crystal's structure and ground state.", "DFT often gives a metal weak moments that the real one lacks, so this one's may not be real."]}, "run_times": {"this_property": ["Our DFT code, r²SCAN single point with electric field gradients, 2 runs (8 atoms, spin-polarised): 3.0 min (1,620 k-points) and 6.4 min (3,840 k-points) on 16 vCPUs (Intel Xeon).", "Our DFT code, r²SCAN single point (8 atoms, 720 k-points, spin-polarised): 46 s on 16 vCPUs (AMD EPYC).", "Together these used 2.7 vCPU-hours."]}}